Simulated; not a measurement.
{"formula": "AgNb2Se2S4", "space_group": "C2/m", "property": "electric field gradients and quadrupole couplings", "method": {"name": "r²SCAN+rVV10", "program": "dft", "known_error": "In our tests on 74 crystals, 83 quadrupole couplings of various elements lay typically 10% from the measured ones, and within 25% four times in five, though small ones can be far off."}, "notes": ["The gradients are for atoms at rest. Vzz is the tensor's principal value of largest size. A coupling is the size of eQVzz/h, for the isotope's tabulated quadrupole moment Q (Stone, IAEA, INDC(NDS)-0833, 2021). A site's number counts its element's sites in the structure's order."], "caution": "Some of these results are doubtful; see the notes after them.", "structure": {"cell": {"a": 12.282, "b": 3.292, "c": 10.089, "beta": 113.09}, "sites": [["Ag", "2a", 0, 0, 0], ["Nb", "4i", 0.3138, 0, 0.7029], ["Se", "4i", 0.0096, 0, 0.2608], ["S", "4i", 0.2173, 0, 0.1323], ["S", "4i", 0.3334, 0, 0.4537]], "relaxed_in": "r²SCAN+rVV10", "starting_structure": "a calculated one from the Open Quantum Materials Database"}, "values": {"sites": {"Ag": {"Vzz_1e21_V_per_m2": 10.7, "asymmetry": 0.07}, "Nb": {"Vzz_1e21_V_per_m2": 6.52, "asymmetry": 0.68, "Vzz_axis": "at 87° to its shortest bond (to S)", "isotope": "93Nb", "quadrupole_coupling_size_MHz": 50.5, "highest_NQR_line_MHz": 8.09}, "Se": {"Vzz_1e21_V_per_m2": -10.9, "asymmetry": 0.77}, "S1": {"Vzz_1e21_V_per_m2": 6.1, "asymmetry": 0.04, "isotope": "33S", "quadrupole_coupling_size_MHz": 10.2, "highest_NQR_line_MHz": 5.12}, "S2": {"Vzz_1e21_V_per_m2": -1.96, "asymmetry": 0.28, "isotope": "33S", "quadrupole_coupling_size_MHz": 3.3, "highest_NQR_line_MHz": 1.67}}}, "ground_state": {"method": "r²SCAN+rVV10", "program": "dft", "energy_above_hull_meV_per_atom": 82, "magnetic_order": "none"}, "notes_on_the_results": {"notes": ["By Löwdin's projections, Nb's d orbitals hold 3.92 electrons, and dxy + dx²−y² − (dxz + dyz)/2 − dz² is +0.09, with z along the axis of Vzz. These counts move charge from anions to cations, so they compare only between sites with like neighbours, and to about 0.03 electron. A positive imbalance makes Vzz more positive, but uneven p orbitals, which aren't counted, often outweigh it.", "At Ag, Se, S1 and S2, a coarser mesh of k-points may change the gradient by up to a quarter, or by 0.04 × 10²¹ V/m² where it is small."]}, "run_times": {"this_property": ["r²SCAN+rVV10 single point with electric field gradients, 2 runs (9 atoms): 21 s (1,152 k-points) and 28 s (2,541 k-points) on 16 vCPUs.", "r²SCAN+rVV10 single point (9 atoms, 480 k-points): 18 s on 16 vCPUs (Intel Xeon).", "Together these used 18 vCPU-minutes."]}}